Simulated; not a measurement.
{"formula": "TiSnO3", "space_group": "R-3", "property": "point defect", "of": {"defect": "In on Sn's site"}, "method": {"name": "DD-RSH-CAM supercell at one k-point, with the atoms held where r²SCAN+rVV10 left them after a search in PBEsol, and corrected for its size", "program": "VASP 6.6.1, with our DFT code for the band gap and the permittivities, and pydefect 0.10.1 for the correction", "known_error": "Seventeen donors' levels were 0.19 eV from measured ones on average, but the six deeper than 0.1 eV were 0.4 off and the worst 1.7."}, "notes": ["Charges from +1 to −1 were calculated, in a supercell of 60 atoms whose images lie 10.1 Å apart. There, at one mean-value k-point, away from Γ, VASP relaxed eight defect structures with PBEsol, and then, with r²SCAN+rVV10, the best at each charge that the defect held. A relaxation stops, often at its first step in the second functional, once it is predicted to gain under 4 meV more in the first or 8 meV in the second, and that gain is counted. One that runs out of steps may have up to 50 meV left. The size correction (after Kumagai and Oba) uses a static permittivity of 10 to 30 by axis.", "VASP then ran DD-RSH-CAM on four of the defect's structures and on the perfect cell, with the atoms held. Those are the states that were stable in r²SCAN or might become so, and the hybrid hasn't tested any other charge. The valence-band top is the perfect cell's highest level, moved by r²SCAN's step from its k-point to the true top, and the gap of 2.5 eV is DD-RSH-CAM's by our DFT code. These values leave out spin–orbit coupling, which hardly changes the ground state's gap. DD-RSH-CAM's share of exact exchange falls from 100% at short range to 18% at long range, which is the inverse of the crystal's electronic permittivity, and is half way between at 0.4 Å. Where a band edge is made of d levels whose shell isn't full, DD-RSH-CAM's gap can be far too wide: by 1 to 3 eV in the monoxides from MnO to NiO (Liu et al., 2020, J. Phys.: Condens. Matter 32, 015502). In our tests it is 0.7 eV too wide in TiO₂, whose shell is empty, and in LiCoO₂, whose cobalt has no moment, it is 6.5 eV where HSE06 gives 4.2.", "The remaining notes are on the crystal's structure and ground state.", "The gap in r²SCAN+rVV10 is typically 20 to 30% too narrow, by our tests."], "caution": "Some of these results are doubtful; see the notes after them.", "values": {"stable_charges": null, "transition_levels": null}, "structure": {"cell": {"a": 5.061, "c": 20.541}, "sites": [["Ti", "6c", 0, 0, 0.1701], ["Sn", "6c", 0, 0, 0.393], ["O", "18f", 0.0012, 0.3554, 0.5519]], "relaxed_in": "r²SCAN+rVV10", "starting_structure": "a calculated one from the Materials Project"}, "ground_state": {"method": "r²SCAN+rVV10", "program": "our DFT code", "energy_above_hull_meV_per_atom": 27, "magnetic_order": "none"}, "notes_on_the_results": {"notes": ["Its levels in DD-RSH-CAM aren't settled, since at a charge of +1 a carrier has a wide orbital, which in so small a cell gains up to 0.3 eV too much by exchange with itself.", "Counting from the valence-band top, the study from r²SCAN+rVV10's energies, in HSE06's gap of 1.9 eV, has (0/−1) at 0.24 eV. That puts (0/−1) 1.65 eV below HSE06's conduction-band bottom. That study's energy at a charge of 0 isn't plain r²SCAN's, whose self-interaction tends to spread a carrier. The trapped hole's energy is taken from its orbital, as calculated in the same structure without that carrier.", "These further numbers aren't settled. By DD-RSH-CAM's own states, at +1, 0 and −1, (+1/0) lies 0.13 eV above the valence-band top, and (0/−1) lies 0.58 eV above the valence-band top. The energy of so spread a hole depends on the cell. At its one k-point, the perfect crystal's highest filled level lies 0.44 eV below the valence-band top, and the hole gains up to 0.33 eV by exchange with itself."]}, "run_times": {"this_property": ["Our DFT code, r²SCAN DFPT permittivity and Born charges with their ground state (10 atoms, 108 k-points, further k-points of its own for the field's response): 14 s on 16 vCPUs (AMD EPYC).", "Our DFT code, RPA@r²SCAN dielectric matrix at one q-point with its ground state (10 atoms, 4 k-points, 634 empty bands, 150 eV screening cutoff): 9 s on 16 vCPUs (Intel Xeon).", "Our DFT code, DD-RSH-CAM single point (10 atoms, 108 k-points): 30 s on 16 vCPUs (Intel Xeon).", "Our DFT code, DD-RSH-CAM's screened stand-in single point with band energies (10 atoms, 108 k-points, bands at 2 k-points): 65 s on 16 vCPUs (Intel Xeon).", "Our DFT code, r²SCAN single point, 2 runs (10 atoms): 6 s (81 k-points) and 10 s (256 k-points) on 4 vCPUs (AMD EPYC).", "Our DFT code, r²SCAN single point with band energies, 3 runs (10 atoms, 81 k-points): from 8 s (bands at 33 k-points) to 10 s (bands at 69 k-points) on 4 vCPUs (AMD EPYC), summing to 26 s.", "Our DFT code, HSE06 single point with band energies (10 atoms, 108 k-points, bands at 2 k-points): 52 s on 16 vCPUs (Intel Xeon).", "Our DFT code, r²SCAN single point with band energies (10 atoms, 196 k-points, bands at 4 k-points): 5 s on 4 vCPUs (AMD EPYC 9R45).", "Our DFT code, r²SCAN DFPT Γ-point phonons, permittivity and Born charges with their ground state (10 atoms, 108 k-points, further k-points of its own for the field's response): 67 s on 4 vCPUs (Intel Xeon 6975P-C).", "pydefect, finite-size charge corrections, 12 runs: 2 s each on 4 vCPUs, summing to 24 s.", "Its runs, timed or not, include those on the perfect crystal, and the semilocal search for the defect's structures."]}}